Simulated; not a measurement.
{"film": "MoSi2", "face": "tetragonal MoSi₂(110)", "precursor": "MoBr4", "co_reactants": ["SiH3Cl"], "about": "A calculated cycle of thermal atomic layer deposition (ALD), in growth on one face of the film itself, so it says nothing of nucleation on another material. Its values are calculated, and use a measurement only where they say so. The precursor and the process may never have been tried, and volatility wasn't calculated. * marks an adsorbed species, (g) a gas and (s) a solid. Formulas show which atoms are joined, and no multiple bonds.", "caveat": "In rev-vdW-DF2's tests of this slab with Cl, CO and an adatom, a finer k-mesh than the energies' moved an energy of adsorption by up to 0.005 eV (0.2%), a wider cell (where the site was the same) by 0.007 eV (0.3%), and more held layers by 0.04 eV (2.1%), where the percentages are of those energies' mean size. The film is taken to be this form of the crystal, though it may grow in another, or be amorphous.", "series": ["Thermal ALD on tetragonal MoSi₂(110) with SiH3Cl, in which the metal's precursor changes", "Thermal ALD on tetragonal MoSi₂(110) from MoBr4, in which the co-reactant changes", "Thermal ALD from MoBr4 and SiH3Cl, in which the film or its face changes"], "conditions": "MoBr4 at 10 Pa for 2 s, then SiH3Cl at 100 Pa for 10 s, each followed by 5 s in vacuum.", "method": {"slab": "The slab was cut from the crystal at rev-vdW-DF2's lattice (a = 3.215, c = 7.867 Å), and is 6.8 Å thick, with its lowest 50% of atoms held and Mo and Si outermost. In rev-vdW-DF2 its surface energy is 8% above that of the lowest face that was tried, (112), at chemical potentials midway between those of the film's equilibria with its two neighbouring solids.", "dft": "Plane-wave PAW DFT in our DFT code. Each adsorbed fragment and each step was calculated alone on a slab about 11 to 14 Å wide. Learned potentials proposed poses and paths, and rev-vdW-DF2 gave the structures and the adsorbates' harmonic vibrations. r²SCAN+rVV10, optB88-vdW and RPBE are single points on those. optB88-vdW is close kin to rev-vdW-DF2, so their agreement shows little. RPBE has no dispersion, and can leave a molecule unbound on those structures, which acts as a false barrier to its landing, so its kinetics means little for bulky precursors.", "network": "The steps were listed by rule: the loss of each ligand, the scissions of small fragments, chosen transfers of H and of ligands, and the ways to volatile products. A step outside that list may be faster. A metal complex or silane that any of our cycles doses is taken only in the pose in which it lands, even where a step makes it on the face. Some have a form that is lower by 0.2 to about 2 eV, so such a step can be far too slow.", "rates": "Harmonic transition-state theory, on the adsorbates' own modes less a saddle's lowest, with those under 50 cm⁻¹ raised to that, and ideal gases with their full entropy. There's no tunnelling, and equivalent paths count once. Diffusion and a molecule's landing in its adsorbed state are assumed to have no barrier. An atom joins or leaves a solid, with no barrier, as a bare adatom. On a flat face a lone one usually lies well above the solid, so the last ligand may leave more easily at a real step or island. A metal atom can also do so with one of the face's O, as at a kink, and in a further run with one halogen. Either can give etching, which may or may not be real. Where DFT's layers of a compound film's own elements, or of Al or Zn, gather into islands, atoms also pass straight between those and the solids, which can speed etching as well as growth, though a step's values are a lone adatom's. Other atoms first have to leave theirs.", "simulation": "Our own mean-field rate equations, with 15 sites a nm² and nothing fitted to measurements, ran from the clean face for up to 100 cycles. Residues can go on building up for thousands, so even a growth that isn't marked as still changing may later fall, or stop. By-products never return, one with a metal, Si or B but no C or H leaves no faster than its vapour pressure in that functional allows (where it isn't also a reactant, and the calculated solids and 100 Pa of O2 can make it up; RPBE's is often many powers of ten above the others', and can give false etching), and the face keeps its structure. In a cycle, residues stay on top and block the face, and a solid that their chemical potentials favour is only noted. The precursor was also run by itself, on the steps that all its cycles on this face share, and once more with its metal's carbides, nitrides, oxides and phosphides free to grow and one atomic layer of the film within reach. Any carbon of its own can also become graphite, with no barrier, in a third such run, and in no other. In those three its own O, and its N except on a nitride, are crowded as its other fragments are. No other solid has a surface of its own, so the model can miss the growth of an oxide that ends a real window. The cycles ended sooner only where they repeated exactly, or were very slow to integrate. Any others are marked as still changing if their deposit varied by over 5% plus 0.005 atoms a nm² in the last 30, unless they swing. A swing's mean can depend on the time steps. The metal and each calculated compound of the film's two elements can grow, with no barrier to nucleation or to mixing, though a bare metal atom reaches a compound only through its pure solid, and one atomic layer of the earlier film can react in each cycle, or in the whole of a reactant's run by itself. Many windows rest on that depth. Si or B that nothing takes up stays adsorbed, so its dose limits itself by assumption. Bare foreign adatoms that are under 1e-20 a site name no solid, unless the face also holds islands of them, or bare carbon chains.", "crowding": "A fragment's binding weakens as in DFT's layers of it, or of one with the same two or more atoms other than H, and steeply beyond the densest, which a small cell can make too sharp for a large ligand. Any other, and NH3, is raised by the layer's spreading pressure times its van der Waals footprint, and if it's volatile by at most its binding. Any attraction in DFT's layers is left out, unless single atoms gather into islands. A gas with a calculated vapour pressure counts as volatile above 1e-4 Pa, a sharp switch that can itself start or stop the growth. Only this cycle's own layers lend their curves, so another cycle on this face may crowd the same fragment differently. A molecule that may lie on top of the layer takes almost no room, so one that evaporates slowly can pile up past a layer. A metal complex's saddle is raised as its reactants are, and any other by the mean of its two sides. There are no hydrogen bonds between unlike species, so NH3 and H2O are hindered too much. In 5678 of our rev-vdW-DF2 calculations of a fragment or a saddle in a layer of another, made after this rule was chosen, the mean rise was 0.52 eV, and 0.80 eV by this rule, whose mean error was 0.50 eV (77% of the rises' mean size). 40% of those layers were of O, CO, Cl or F, and 75% on pure metals. A full layer can jam, since a step's products need their whole size in it, which can give a false lack of growth. Growth can be very sensitive to those sizes: making one residue 7% smaller cut one cycle's a hundredfold, and giving fragments that differ only in H their own sizes, in place of one, moved some onsets by over 200 K, in several functionals alike. The model also assumes that H crowds only H, that bare metal atoms crowd only each other, that a co-reactant's own O, N, halogen, Si, B, Al or Zn species crowd only each other (but for O beside a halide or oxide precursor), and that all the rest crowd each other. In DFT's layers those groups do crowd each other. The assumption stands in for a real layer's defects and for reactions on top of it, so the groups' amounts can add up to more than a real face holds. One further run has a single group."}, "checks_against_measurements": ["This model missed our pass mark against published processes (70% of each outcome right, and temperatures within 50 K, better than guessing their median and 75% in order). So did an earlier version, whose cases guided its changes. It ran at its own doses, on flat faces, and is fitted to no case, but wasn't built blind to any. Growth counted, self-limited or not, at any temperature that the paper tried, unless one foreign solid stayed favoured. The figures are rev-vdW-DF2's. Its new cases are too few for a pass. Of 6 processes that grew the metal, it grew it in 3, but all of those are just old cases with one more dose. In 6 that grew an oxide or a nitride, it grew no metal, but nothing else either. For 7 precursors, its temperatures of decomposition were a mean 219 K from the published ones (42% of the absolute temperature; +162 K with its sign), or 120 K (23%; +40 K) if their carbon can become graphite, against 85 K for guessing their median. Many of the published ones are only upper bounds, and one is disputed. On the old cases, which are no test of the changes, it grew the metal in 19 of the 24 that did (RPBE in 4, and rev-vdW-DF2 in 2 if every adsorbate crowds every other), and wrongly in 3 of the 11 that didn't. It was off by 78 K (16%; +58 K) in 18 lowest reported temperatures of growth, against 47 K for guessing, and by 267 K (50%; +255 K) in 8 of decomposition, or 126 K (24%; +37 K) with graphite, against 86 K. Temperatures outside 50 to 650 °C count as those ends, and without graphite 9 of the 15 precursors didn't decompose below 650 °C. Most of the processes that grew the metal burn the ligands of Ru, Rh or Ir, and none confirms the model's growth from a chloride, or of a silicide or an aluminide.", "The model also missed our pass mark on published processes for Co, Cu, Ni, Pt, W and four nitrides, with no silicide or aluminide among them. They were listed beforehand, but the model was then changed after runs on closely related cycles, and a few weren't calculated. In rev-vdW-DF2 it grew the metal in 13 of 15 that did (7 if every adsorbate crowds every other, and 4 in RPBE), though two of those were only a Cu precursor's own decomposition. The count stayed at 13 until more of nitrogen's steps were added, which made it 14, but that came after these results had been seen, so the gain is no test. It grew the metal in just 2 of 12 more that had been set aside as poorer tests. It grew a conducting nitride in 2 of 10 that did, and only from 450 °C. Of 28 that gave an oxide, another nitride or nothing, it wrongly grew the conductor in 11 (4 with that crowding), and nothing in 14. With O₂ or O₃ as the only co-reactant, all 12 processes of Co, Cu, Ni and W really gave oxides, but it gave the metal in 7. It was off by a mean 122 K (23% of the absolute temperature; +89 K with its sign) in 11 lowest reported temperatures of growth, most of all on the nitrides, against 79 K for guessing their median. In 11 temperatures of decomposition, many only bounds and none on Cu or Ni, it was off by 264 K (51%; +264 K), or 135 K (26%; +84 K) with graphite, against 66 K. Those figures count as 650 °C the 2 that didn't grow below that, and the 7 that didn't decompose (1 with graphite).", "Against the tabulated enthalpies of 26 whole reactions of 12 precursors (halides, carbonyls and RuO₄), for each molecule of precursor, the mean absolute error was 1.57 eV (47% of the mean size) in rev-vdW-DF2, 1.59 (47%) in r²SCAN+rVV10, 1.94 (57%) in optB88-vdW and 1.76 (52%) in RPBE. Every one was too far uphill in every method, so the methods' spread doesn't show this error. VASP repeated three of them in all but RPBE, and was a further 0.05 to 0.36 eV uphill (2% to 13% of the error). In rev-vdW-DF2, 93 differences between them of over 0.3 eV (5.1 on average) were 15% off, and 95% had the right sign. So rev-vdW-DF2 missed our pass mark (0.5 eV and 15%). For 3 that burn two precursors' ligands, the mean absolute error was 5.53 eV (8.9% of the mean size) in rev-vdW-DF2, 4.46 (7.1%) in r²SCAN+rVV10, 5.67 (9.1%) in optB88-vdW and 4.88 (7.8%) in RPBE. So rev-vdW-DF2 missed our pass mark (the same).", "Against 15 barriers of small molecules on Ru, Rh, Ir and NiAl, derived from measurements (three are those of functionals that match molecular beams, one of them RPBE), the mean absolute error was 0.41 eV (46% of the mean size) in rev-vdW-DF2, 0.50 (55%) in r²SCAN+rVV10, 0.35 (39%) in optB88-vdW and 0.16 (18%) in RPBE. On average rev-vdW-DF2 put the 7 from the gas 0.56 eV (77%) too low, the 5 splittings on the surface 0.29 eV (31%) too low and the 3 recombinations 0.28 eV (22%) too high. In rev-vdW-DF2, 29 differences between them of over 0.2 eV (0.87 on average) were 58% off, and 86% had the right sign. So rev-vdW-DF2 missed our pass mark (0.2 eV and 25%, with differences under 50% off and 85% right in sign). RPBE met it. Trends between faces are barely tested. No measured case had a halogen, a precursor or a large ligand, or was on Mo or a silicide.", "Against 9 binding energies of H, O and small molecules on Ru, Rh and Ir, derived from measurements, the mean absolute error was 0.33 eV (29% of the mean size) in rev-vdW-DF2, 0.49 (43%) in r²SCAN+rVV10, 0.33 (29%) in optB88-vdW and 0.29 (25%) in RPBE. In rev-vdW-DF2, all of them were too strong. RPBE's error is mostly that of NH₃ and two alkanes, which it binds too weakly or not at all. In rev-vdW-DF2, 7 differences between them of over 0.2 eV (0.61 on average) were 25% off, and 100% had the right sign. So rev-vdW-DF2 missed our pass mark (0.2 eV and 25%, with differences under 50% off and 85% right in sign). Trends between faces are barely tested. No measured case had a halogen, a precursor or a large ligand, or was on Mo or a compound."], "this_network": {"fragments": 48, "steps": {"with a saddle": 57, "with no saddle on their lowest proposed path": 5, "with an estimated top": 4, "dropped, since a fragment of theirs falls apart by itself": 2}, "layers": 8}, "how_steps_are_given": "Each functional's list is the reaction energy and the barrier (electronic, in eV), and log10 of the rate constant per second at 200, 300 and 400 °C. All are for the bare face, and count from reactants that lie apart, so crowding changes them. A rate is the constant times each reactant's coverage, and a landing's is for one site at its dose's pressure. The bonds and the prefactor are rev-vdW-DF2's, and the prefactor goes with the electronic barrier at 300 °C. The lists of fastest steps rank only scissions, chosen transfers and desorption, and not additions or most other reverse steps, which may be faster.", "cycle": {"simulation": "rev-vdW-DF2's at 400 °C", "outcome": "no growth of MoSi2", "route": "A closed route for one unit of film, which doesn't run at any useful rate. It's pieced together from the commonest steps in any of that simulation's cycles, with a preference for taking up a co-reactant and for ordinary by-products.", "net": {"reaction": "MoBr4(g) + 4 SiH3Cl(g) → MoSi2(s) + SiBr4(g) + SiCl4(g) + 6 H2(g)", "electronic energy, and free energy at 200, 300 and 400 °C with each gas at 1 bar, in eV": {"rev-vdW-DF2": [-4.12, -5.21, -5.4, -5.59], "r²SCAN+rVV10": [-3.91, -5.0, -5.19, -5.39], "optB88-vdW": [-3.41, -4.5, -4.69, -4.89], "RPBE": [-3.01, -4.1, -4.29, -4.49]}, "agreement": "The functionals agree on the sign at 300 °C, where they differ by up to 1.11 eV, or 23% of its mean size.", "by_other_methods": {"about": "Enthalpy at 298 K, partly from measurement. The gases and the solid's free atoms are in each method, in Gaussians, with rev-vdW-DF2's vibrations. The atoms condense by their elements' measured enthalpies of sublimation (CRC Handbook, 2000), and a compound forms from its elements in rev-vdW-DF2. It has no spin–orbit coupling, whose lowering of a heavy atom would put deposition further downhill. No rate or simulation uses it. Against the tabulated enthalpies of 12 reductions of gaseous halides and oxides by H₂, the mean absolute error was 0.46 eV (20% of the mean size) in ωB97M-V, 0.55 (23%) in ωB97M(2) and 0.35 (15%) in CCSD(T). So ωB97M-V missed our pass mark (0.5 eV and 15%). On the 26 reactions by which the slabs' methods were checked, the mean absolute error was 0.72 eV (21% of the mean size) in ωB97M-V, 0.85 (25%) in ωB97M(2) and 0.32 (9.4%) in CCSD(T). On the 3 that burn ligands, the mean absolute error was 1.68 eV (2.7% of the mean size) in ωB97M-V, 1.68 (2.7%) in ωB97M(2) and 0.32 (2.1%) in CCSD(T) (on the 1 that gave a value). No scored case had Rh or Ir.", "enthalpy_at_25_°C_eV": {"CCSD(T)": -5.26, "ωB97M-V": -5.15, "ωB97M(2)": -4.8}}}, "doses": [{"dose": "MoBr4", "sum": "MoBr4(g) + 3 Si* → MoSi2(s) + SiBr4(g)", "steps": [{"step": "MoBr4(g) → MoBr4*", "rev-vdW-DF2": [-5.46, 0.0, 3.6, 3.6, 3.5], "r²SCAN+rVV10": [-5.47, 0.0, 3.6, 3.6, 3.5], "optB88-vdW": [-5.34, 0.0, 3.6, 3.6, 3.5], "RPBE": [-3.37, 0.0, 3.6, 3.6, 3.5]}, {"step": "MoBr4* → MoBr3* + Br*", "rev-vdW-DF2": [0.37, 0.54, 7.3, 8.3, 9.0], "r²SCAN+rVV10": [0.55, 0.55, 8.0, 9.0, 9.7], "optB88-vdW": [0.32, 0.49, 7.9, 8.8, 9.4], "RPBE": [0.2, 0.43, 8.6, 9.3, 9.9], "bonds_at_the_saddle": "Mo–Br 3.72 Å", "log10_prefactor": 13.1}, {"step": "MoBr3* → MoBr2* + Br*", "note": "Its lowest proposed path only rose, with no saddle, so the barrier is a lower bound for that path.", "rev-vdW-DF2": [0.1, 0.1, 11.7, 11.8, 11.9], "r²SCAN+rVV10": [0.09, 0.09, 12.3, 12.5, 12.7], "optB88-vdW": [0.08, 0.08, 11.7, 11.9, 11.9], "RPBE": [0.04, 0.04, 11.9, 12.0, 12.1], "log10_prefactor": 12.6}, {"step": "MoBr2* → MoBr* + Br*", "rev-vdW-DF2": [0.61, 1.5, 3.5, 4.9], "r²SCAN+rVV10": [0.71, 1.15, 0.8, 3.0, 4.5], "optB88-vdW": [0.54, 1.06, 1.8, 3.7, 5.1], "RPBE": [0.33, 1.07, 1.8, 3.7, 5.1], "bonds_at_the_saddle": "Mo–Br 3.48 Å", "log10_prefactor": 13.1}, {"step": "MoBr* → Mo* + Br*", "rev-vdW-DF2": [0.62, 0.83, 3.9, 5.4, 6.5], "r²SCAN+rVV10": [0.75, 0.9, 3.2, 4.8, 6.0], "optB88-vdW": [0.63, 0.84, 3.8, 5.3, 6.4], "RPBE": [0.83, 1.0, 2.0, 3.9, 5.2], "bonds_at_the_saddle": "Mo–Br 4.88 Å", "log10_prefactor": 12.7}, {"step": "Br* + Si* → SiBr*", "rev-vdW-DF2": [0.43, 0.47, 7.5, 8.3, 9.0], "r²SCAN+rVV10": [0.5, 0.58, 6.3, 7.4, 8.1], "optB88-vdW": [0.46, 0.48, 7.4, 8.3, 8.9], "RPBE": [0.43, 0.48, 7.3, 8.2, 8.9], "bonds_at_the_saddle": "Si–Br 3.31 Å", "log10_prefactor": 12.5}, {"step": "SiBr* + Br* → SiBr2*", "rev-vdW-DF2": [0.07, 0.47, 7.4, 8.2, 8.9], "r²SCAN+rVV10": [0.16, 0.54, 6.7, 7.7, 8.4], "optB88-vdW": [0.09, 0.5, 7.1, 8.0, 8.7], "RPBE": [0.14, 0.54, 6.7, 7.7, 8.4], "bonds_at_the_saddle": "Si–Br 4.34 Å", "log10_prefactor": 12.4}, {"step": "SiBr2* + Br* → SiBr3*", "rev-vdW-DF2": [0.41, 0.54, 6.4, 7.4, 8.1], "r²SCAN+rVV10": [0.38, 0.52, 6.6, 7.6, 8.3], "optB88-vdW": [0.44, 0.54, 6.4, 7.4, 8.1], "RPBE": [0.3, 0.41, 7.8, 8.6, 9.1], "bonds_at_the_saddle": "Si–Br 3.87 Å", "log10_prefactor": 12.2}, {"step": "SiBr3* + Br* → SiBr4*", "rev-vdW-DF2": [0.6, 0.93, 2.1, 3.9, 5.1], "r²SCAN+rVV10": [0.62, 0.93, 2.1, 3.8, 5.0], "optB88-vdW": [0.57, 0.89, 2.5, 4.2, 5.4], "RPBE": [0.61, 0.92, 2.3, 4.0, 5.2], "bonds_at_the_saddle": "Br–Si 3.89 Å", "log10_prefactor": 12.0}, {"step": "SiBr4* → SiBr4(g)", "rev-vdW-DF2": [2.52, 2.52, -9.9, -5.4, -2.3], "r²SCAN+rVV10": [2.35, 2.35, -8.1, -3.9, -1.0], "optB88-vdW": [2.55, 2.55, -10.3, -5.8, -2.6], "RPBE": [0.96, 0.96, 6.7, 8.3, 9.4], "log10_prefactor": 16.7}, {"step": "Mo* → Mo(s)", "reaction_energy_eV": {"rev-vdW-DF2": -1.89, "r²SCAN+rVV10": -2.04, "optB88-vdW": -1.8, "RPBE": -1.8}}, {"step": "5/3 Mo(s) + Si* → 1/3 Mo5Si3(s)", "times": "3/5", "reaction_energy_eV": {"rev-vdW-DF2": -0.68, "r²SCAN+rVV10": -0.79, "optB88-vdW": -0.56, "RPBE": -0.77}}, {"step": "1/7 Mo5Si3(s) + Si* → 5/7 MoSi2(s)", "times": "7/5", "reaction_energy_eV": {"rev-vdW-DF2": -0.23, "r²SCAN+rVV10": -0.28, "optB88-vdW": -0.11, "RPBE": -0.3}}]}, {"dose": "SiH3Cl", "sum": "4 SiH3Cl(g) → SiCl4(g) + 6 H2(g) + 3 Si*", "steps": [{"step": "SiH3Cl(g) → SiH3Cl*", "times": "4", "rev-vdW-DF2": [-1.61, 0.0, 5.0, 5.0, 4.9], "r²SCAN+rVV10": [-1.63, 0.0, 5.0, 5.0, 4.9], "optB88-vdW": [-1.52, 0.0, 5.0, 5.0, 4.9], "RPBE": [-0.71, 0.0, 5.0, 5.0, 4.9]}, {"step": "SiH3Cl* → SiH2Cl* + H*, with no saddle by assumption", "times": "4", "note": "Many starts of SiH3Cl* fell apart as they relaxed on the learned potential PET-MAD, so the simulation lets it split and rejoin with no saddle, beside any path that has one. DFT didn't test that.", "reaction_energy_eV": {"rev-vdW-DF2": 0.14, "r²SCAN+rVV10": 0.14, "optB88-vdW": 0.14, "RPBE": 0.02}}, {"step": "SiH2Cl* → SiHCl* + H*", "times": "4", "rev-vdW-DF2": [-0.11, 0.24, 10.9, 11.3, 11.5], "r²SCAN+rVV10": [-0.18, 0.23, 10.9, 11.3, 11.6], "optB88-vdW": [-0.06, 0.27, 10.6, 11.0, 11.3], "RPBE": [-0.09, 0.32, 10.1, 10.6, 11.0], "bonds_at_the_saddle": "Si–H 2.83 Å", "log10_prefactor": 13.4}, {"step": "SiHCl* → SiCl* + H*", "times": "4", "note": "Its lowest proposed path had no saddle. Any further barrier is the height of a pose on that path over the lowest one.", "rev-vdW-DF2": [0.07, 0.07, 13.0, 13.1, 13.1], "r²SCAN+rVV10": [0.12, 0.12, 12.8, 13.0, 13.1], "optB88-vdW": [0.05, 0.05, 13.0, 13.1, 13.1], "RPBE": [0.07, 0.07, 13.0, 13.1, 13.1], "log10_prefactor": 13.7}, {"step": "SiCl* → Cl* + Si*", "times": "3", "rev-vdW-DF2": [-0.42, 0.04, 11.9, 12.0, 12.0], "r²SCAN+rVV10": [-0.35, 0.18, 10.4, 10.7, 11.0], "optB88-vdW": [-0.45, 0.02, 12.1, 12.1, 12.2], "RPBE": [-0.19, 0.29, 9.3, 9.8, 10.2], "bonds_at_the_saddle": "Si–Cl 2.66 Å", "log10_prefactor": 12.3}, {"step": "SiCl* + Cl* → SiCl2*", "rev-vdW-DF2": [0.3, 0.42, 7.6, 8.4, 9.0], "r²SCAN+rVV10": [0.27, 0.44, 7.5, 8.3, 8.9], "optB88-vdW": [0.32, 0.44, 7.5, 8.3, 8.8], "RPBE": [0.35, 0.5, 6.8, 7.7, 8.4], "bonds_at_the_saddle": "Cl–Si 2.73 Å", "log10_prefactor": 12.2}, {"step": "SiCl2* + Cl* → SiCl3*", "rev-vdW-DF2": [0.19, 0.24, 10.2, 10.6, 10.9], "r²SCAN+rVV10": [0.36, 0.37, 8.8, 9.5, 10.0], "optB88-vdW": [0.2, 0.2, 10.5, 10.9, 11.2], "RPBE": [0.32, 0.32, 9.3, 10.0, 10.4], "bonds_at_the_saddle": "Si–Cl 2.83 Å", "log10_prefactor": 12.7}, {"step": "SiCl3* + Cl* → SiCl4*", "rev-vdW-DF2": [0.46, 0.75, 4.3, 5.7, 6.7], "r²SCAN+rVV10": [0.47, 0.72, 4.6, 5.9, 6.9], "optB88-vdW": [0.45, 0.73, 4.5, 5.9, 6.9], "RPBE": [0.51, 0.75, 4.3, 5.7, 6.7], "bonds_at_the_saddle": "Si–Cl 4.05 Å", "log10_prefactor": 12.3}, {"step": "SiCl4* → SiCl4(g)", "rev-vdW-DF2": [1.82, 1.82, -3.1, 0.2, 2.4], "r²SCAN+rVV10": [1.62, 1.62, -0.9, 1.9, 3.9], "optB88-vdW": [1.85, 1.85, -3.3, -0.1, 2.2], "RPBE": [0.37, 0.37, 12.5, 13.0, 13.1], "log10_prefactor": 16.2}, {"step": "2 H* → H2*", "times": "6", "rev-vdW-DF2": [-0.14, 0.15, 11.0, 11.3, 11.5], "r²SCAN+rVV10": [-0.21, 0.1, 11.5, 11.7, 11.8], "optB88-vdW": [-0.1, 0.22, 10.3, 10.7, 11.0], "RPBE": [-0.2, 0.11, 11.4, 11.6, 11.8], "bonds_at_the_saddle": "H–H 1.38 Å", "log10_prefactor": 12.6}, {"step": "H2* → H2(g)", "times": "6", "rev-vdW-DF2": [0.61, 0.61, 8.6, 9.6, 10.3], "r²SCAN+rVV10": [0.69, 0.69, 7.7, 8.9, 9.7], "optB88-vdW": [0.55, 0.55, 9.3, 10.1, 10.7], "RPBE": [0.38, 0.38, 11.1, 11.6, 12.0], "log10_prefactor": 15.0}]}]}, "competing_reactions": {"fastest_steps_of_each_reactant_and_ligand": {"MoBr4*": [{"step": "MoBr4* → MoBr3* + Br*", "values": "as above"}, {"step": "MoBr4* + SiH3* → MoBr3* + SiH3Br*", "rev-vdW-DF2": [0.49, 0.7, 5.8, 7.1, 8.0], "r²SCAN+rVV10": [0.67, 0.67, 6.3, 7.6, 8.6], "optB88-vdW": [0.48, 0.68, 6.0, 7.3, 8.2], "RPBE": [0.36, 0.7, 5.8, 7.1, 8.1], "bonds_at_the_saddle": "Mo–Br 4.37 Å, Br–Si 3.06 Å", "log10_prefactor": 13.3}, {"step": "MoBr4* + Si* → MoBr3* + SiBr*", "rev-vdW-DF2": [0.8, 1.08, 1.8, 3.8, 5.2], "r²SCAN+rVV10": [1.05, 1.11, 1.4, 3.5, 5.0], "optB88-vdW": [0.77, 1.05, 2.1, 4.1, 5.4], "RPBE": [0.62, 1.02, 2.4, 4.3, 5.6], "bonds_at_the_saddle": "Mo–Br 3.72 Å, Br–Si 2.65 Å", "log10_prefactor": 13.3}, {"step": "MoBr4* → MoBr4(g)", "rev-vdW-DF2": [5.46, 5.46, -38.5, -28.6, -21.7], "r²SCAN+rVV10": [5.47, 5.47, -38.7, -28.8, -21.8], "optB88-vdW": [5.34, 5.34, -37.3, -27.6, -20.8], "RPBE": [3.37, 3.37, -16.3, -10.3, -6.0], "log10_prefactor": 19.4}], "SiH3Cl*": [{"step": "SiH3Cl* → SiH2Cl* + H*, with no saddle by assumption", "values": "as above"}, {"step": "SiH3Cl* → SiH2Cl* + H*", "rev-vdW-DF2": [0.14, 0.18, 11.9, 12.1, 12.2], "r²SCAN+rVV10": [0.14, 0.14, 12.5, 12.7, 12.8], "optB88-vdW": [0.14, 0.23, 11.3, 11.6, 11.8], "RPBE": [0.02, 0.11, 12.5, 12.6, 12.7], "bonds_at_the_saddle": "Si–H 2.37 Å", "log10_prefactor": 13.6}, {"step": "SiH3Cl* → SiH3* + Cl*", "rev-vdW-DF2": [-0.11, 0.12, 11.6, 11.8, 11.9], "r²SCAN+rVV10": [-0.1, 0.13, 11.4, 11.6, 11.8], "optB88-vdW": [-0.15, 0.12, 11.6, 11.8, 11.9], "RPBE": [-0.18, 0.13, 11.4, 11.6, 11.8], "bonds_at_the_saddle": "Si–Cl 2.78 Å", "log10_prefactor": 12.8}, {"step": "SiH3Cl* → SiH3Cl(g)", "rev-vdW-DF2": [1.61, 1.61, -0.3, 2.6, 4.6], "r²SCAN+rVV10": [1.63, 1.63, -0.6, 2.4, 4.4], "optB88-vdW": [1.52, 1.52, 0.6, 3.3, 5.2], "RPBE": [0.71, 0.71, 9.3, 10.5, 11.3], "log10_prefactor": 16.7}]}, "the_precursor_alone": {"about": "One dose and purge of the precursor on the clean face at 400 °C, in rev-vdW-DF2's simulation.", "gases_given_off_less_taken_up_per_nm2": {"MoBr4(g)": -10, "SiBr4(g)": 5.5, "MoBr3(g)": 0.99}, "left_on_each_nm2": {"MoBr4*": 2.3, "SiBr3*": 1.2, "SiBr4*": 0.46, "SiBr2*": 0.075}, "doubt": "For its gases to leave at 400 °C, the model's crowding has to weaken their binding: MoBr3's by at least 2.5 eV. On a real face they may stay, or react in another way.", "one_of_its_routes": "MoBr4(g) → MoBr4*", "steps": [{"step": "MoBr4(g) → MoBr4*", "values": "as above"}]}, "by_thermodynamics": {"about": "Each reactant's most favourable overall reaction by itself or with the film, whatever its rate, among the calculated solids and this network's gases, by rev-vdW-DF2's free energy at 300 °C.", "MoBr4": {"reaction": "8/7 MoSi2(s) + MoBr4(g) → 3/7 Mo5Si3(s) + SiBr4(g)", "electronic energy, and free energy at 200, 300 and 400 °C with each gas at 1 bar, in eV": {"rev-vdW-DF2": [-1.67, -1.53, -1.5, -1.47], "r²SCAN+rVV10": [-1.45, -1.31, -1.28, -1.25], "optB88-vdW": [-1.63, -1.49, -1.46, -1.43], "RPBE": [-1.31, -1.17, -1.14, -1.11]}, "agreement": "The functionals agree on the sign at 300 °C, where they differ by up to 0.36 eV, or 27% of its mean size."}, "SiH3Cl": {"reaction": "SiH3Cl(g) → 3/4 Si(s) + 1/4 SiCl4(g) + 3/2 H2(g)", "electronic energy, and free energy at 200, 300 and 400 °C with each gas at 1 bar, in eV": {"rev-vdW-DF2": [-0.21, -0.53, -0.59, -0.65], "r²SCAN+rVV10": [-0.18, -0.5, -0.56, -0.62], "optB88-vdW": [-0.17, -0.5, -0.56, -0.62], "RPBE": [-0.01, -0.33, -0.39, -0.45]}, "agreement": "The functionals agree on the sign at 300 °C, where they differ by up to 0.20 eV, or 38% of its mean size."}}, "decomposition_in_the_gas": {"method": "Single points in Gaussian bases in our DFT code, on PBE0-D3(BJ) structures, for the single steps that a search with the learned potential OrbMol-v2 found likeliest. Saddles have transition-state theory's rates, and bonds that break without one a ceiling, from rejoining at every collision. The rates are for 10 Pa of the vapour in 100 Pa of N2, and are forward ones alone, so less is lost where the products rejoin. Surfaces, chains and routes of several steps aren't counted, and can be far faster. Against 5 measured rates of silanes' and aluminium alkyls' eliminations at high pressure, the rates were off by a mean factor of 18.1 in ωB97M-V, 19.8 in PBE0-D3(BJ) and 86.0 in r²SCAN-D4. As free-energy barriers, in ωB97M-V, 8 differences between them of over 0.2 eV (0.68 on average) were 29% off, and 100% had the right sign. So ωB97M-V missed our pass mark (tenfold, with differences under 50% off and 85% right in sign). No transition metal's rate was checked, nor the slowing at low pressure. These rates aren't in the simulation.", "MoBr4": {"fastest_at_400_°C": "MoBr4 → MoBr3 + Br", "log10 of a ceiling on the calculated channels' forward rate per second at 200, 300 and 400 °C": {"ωB97M-V": [-12.1, -7.7, -4.7], "PBE0-D3(BJ)": [-14.4, -9.6, -6.3], "r²SCAN-D4": [-16.7, -11.4, -7.8], "ωB97M(2)": [-14.8, -9.8, -6.5], "CCSD(T)": [-13.7, -9.0, -5.8]}}, "SiH3Cl": {"fastest_at_400_°C": "SiH3Cl → SiHCl + H2", "log10 of the calculated channels' forward rate per second at 200, 300 and 400 °C": {"ωB97M-V": [-16.1, -11.2, -7.7], "PBE0-D3(BJ)": [-14.9, -10.2, -6.9], "r²SCAN-D4": [-14.4, -9.8, -6.6], "ωB97M(2)": [-17.2, -12.1, -8.5], "CCSD(T)": [-16.5, -11.5, -8.0]}}}}, "simulated_growth": {"about": "Simulated every 25 °C. Growth is the metal's atoms a nm² in the last cycle, and counts from 0.15. It's unlimited, as in chemical vapour deposition, if it's over 30 or if a dose of the precursor by itself still deposits over a quarter as much after 200 to 1,900 s of it, on the shared steps, which lack any traps or routes that this cycle's add. That deposit may then still be changing, by tenfold or more. What one reactant deposits otherwise is named at about that share, and etching is a net loss of the metal. Such rates assume an endless supply of gas. Self-limited growth needn't be saturated, since the cycle may clear the residues that stop a reactant by itself. A window is where growth is self-limited, the metal's share of the deposit is within 9 at.% of the film's, the precursor doesn't go on depositing with its residues, and no foreign solid is named. One is named only if it's favoured at the end of every dose (in unlimited growth, of the precursor's), among the elements and the incomplete set of compounds, nearly all binary, that were calculated. The face also has to hold over one atom a nm² of each of its foreign elements, even if only in whole ligands, so a solid may be favoured within a window too. Of several, the one that gains most for each of its atoms is named, though another may be more stable. Where the cycles swing, and no solid passes that test in all of them, one that passes it in over half of them is named. Wherever growth passed those tests as self-limited, up to five cycles were also run with the precursor's dose 100 times as long, and likewise with that of any co-reactant with Al or Zn. The precursor's part of a deposit is its metal, and that co-reactant's is all the rest. Unless that part was then under 4.5 atoms a nm², or under 7.5 times the usual growth, whole runs followed with the dose 10 and 100 times as long, and one that swings gives its mean. A rise from one length to the next is steep if each usual dose's length adds over 0.15 atoms a nm², and over a quarter of the usual growth. Growth doesn't count as self-limited where that part passes 45 atoms a nm² (80 for the precursor on a metal, with a co-reactant of Si or B, or with one of Al or Zn where the precursor alone deposits under 0.15) with or after a steep rise, even if it then levels off. Where the hundredfold dose gave under 45, but over 13.5 and over 22.5 times the usual growth, a dose 1,000 times as long was run too, which counts only if its own rise is steep. All those runs start from the clean face, which a longer dose can poison sooner, so a rise can be missed. The amounts are given up to 400 °C, and not for the further runs. All four functionals put every checked deposition from a halide, a carbonyl or RuO4 too far uphill, by about half of its enthalpy's mean size, so a lack of growth, or etching, may be false even where they agree.", "doubt": "Any metal from the precursor by itself grows at this compound face's rates, though it would soon cover the face, so such growth may be false. MoBr3 leaves as fast as its vapour pressure in the model allows at 400 and 500 °C in r²SCAN+rVV10. That rate is an upper bound, and the pressure can be several powers of ten off, so any etching, onset or end of growth there is unsure. Growth counts as self-limited at 500 and 550 to 575 °C in rev-vdW-DF2, though it's unlimited at a lower temperature. Only thresholds tell the two apart, so it may still rise in step with the dose.", "rev-vdW-DF2": {"outcomes": {"50 to 450 °C": "no growth of MoSi2", "475 °C": "unlimited growth", "500 °C": "self-limited growth; a dose converts or removes nearly all of the main solid within reach, so the amounts may depend on that assumed depth", "525 °C": "growth; the deposit rises steeply with a longer dose of MoBr4, to several layers", "550 to 575 °C": "self-limited growth; a dose converts or removes nearly all of the main solid within reach, so the amounts may depend on that assumed depth", "600 to 650 °C": "unlimited growth; a dose converts or removes nearly all of the main solid within reach, so the amounts may depend on that assumed depth"}, "°C": [100, 150, 200, 250, 300, 350, 400], "Mo in a cycle": [0, 0, 0, 0, 0, 0, 0.0054], "Si in a cycle": [0, 0, 0, 0, 0, 0, 0.011], "Mo from the precursor alone": [0, 0.013, 0, 0.019, 0.013, 0, 0], "where_the_layer_swings_from_cycle_to_cycle_so_that_the_last_ones'_mean_is_given": "500 °C", "at_400_°C_where_the_cycles_give_no_growth": {"left_on_each_nm2": {"Si*": 16, "MoBr4*": 2.3}, "most_limiting_step": "MoBr* → Mo* + Br*, in the dose and purge of SiH3Cl. Its barrier on the bare face is 0.83 eV. Made ten times faster both ways, it raises the growth a few cycles later from 0.0054 to 0.011, the most of 17 tried that pile up no residue. Over the last 20 of 200 more cycles the mean growth is 0.011 with that haste, and 0.0054 without. It makes a bare adatom, which real growth may not need."}}, "r²SCAN+rVV10": {"outcomes": {"50 to 475 °C": "no growth of MoSi2", "500 to 650 °C": "self-limited growth; a dose converts or removes nearly all of the main solid within reach, so the amounts may depend on that assumed depth"}, "°C": [100, 150, 200, 250, 300, 350, 400], "Mo in a cycle": [0, 0, 0, 0, 0, 0, 0], "Si in a cycle": [0, 0, 0, 0, 0, 0, 0], "Mo from the precursor alone": [0, 0, 0.0053, 0, 0.0065, 0, 0.014], "at_400_°C_where_the_cycles_give_no_growth": {"left_on_each_nm2": {"Si*": 16, "MoBr4*": 2.3}, "most_limiting_step": "MoBr* → Mo* + Br*, in the dose and purge of SiH3Cl. Its barrier on the bare face is 0.90 eV. Made ten times faster both ways, it raises the growth a few cycles later from 1.3e-05 to 0.00012, the most of 18 tried that pile up no residue. Over the last 20 of 200 more cycles the mean growth is 0.00012 with that haste, and 1.3e-05 without. It makes a bare adatom, which real growth may not need."}}, "optB88-vdW": {"outcomes": {"50 to 450 °C": "no growth of MoSi2", "475 to 600 °C": "self-limited growth; a dose converts or removes nearly all of the main solid within reach, so the amounts may depend on that assumed depth", "625 to 650 °C": "unlimited growth; a dose converts or removes nearly all of the main solid within reach, so the amounts may depend on that assumed depth"}, "°C": [100, 150, 200, 250, 300, 350, 400], "Mo in a cycle": [0, 0, 0, 0, 0, 0, 0.012], "Si in a cycle": [0, 0, 0, 0, 0, 0, 0.024], "Mo from the precursor alone": [0.0069, 0.0066, 0.012, 0, 0, 0, 0], "at_400_°C_where_the_cycles_give_no_growth": {"left_on_each_nm2": {"Si*": 15, "MoBr4*": 2.3}, "most_limiting_step": "MoBr* → Mo* + Br*, in the dose and purge of SiH3Cl. Its barrier on the bare face is 0.84 eV. Made ten times faster both ways, it raises the growth a few cycles later from 0.012 to 0.023, the most of 17 tried that pile up no residue. Over the last 20 of 200 more cycles the mean growth is 0.023 with that haste, and 0.012 without. It makes a bare adatom, which real growth may not need."}}, "RPBE": {"outcomes": {"50 to 200 °C": "no growth of MoSi2", "275 to 525 °C": "self-limited growth; a dose converts or removes nearly all of the main solid within reach, so the amounts may depend on that assumed depth", "550 to 650 °C": "etching; a dose converts or removes nearly all of the main solid within reach, so the amounts may depend on that assumed depth"}, "°C": [100, 150, 200, 250, 300, 350, 400], "Mo in a cycle": [0, 0, 0, 5.8, 11, 13, 16], "Si in a cycle": [0, 0, 0, 12, 22, 26, 32], "Mo from the precursor alone": [0, 0.0053, 0, 0, 0.0063, 0.081, 0.23], "at_200_°C_where_the_cycles_give_no_growth": {"left_on_each_nm2": {"Si*": 14, "MoBr4*": 2.2}, "most_limiting_step": "SiBr* + Br* → SiBr2*, in the dose and purge of MoBr4. Its barrier on the bare face is 0.54 eV. Made ten times faster both ways, it raises the growth a few cycles later from 7.4e-05 to 0.5, the most of 17 tried that pile up no residue. Over the last 20 of 200 more cycles the mean growth is 0.47 with that haste, and 7.4e-05 without."}}, "rev-vdW-DF2, if every adsorbate crowds every other": {"50 to 650 °C": "no growth of MoSi2"}, "rev-vdW-DF2, if a metal atom can join or leave the film with one halogen, as at a kink": {"50 to 400 °C": "no growth of MoSi2", "425 °C": "self-limited growth", "450 to 500 °C": "self-limited growth; a dose converts or removes nearly all of the main solid within reach, so the amounts may depend on that assumed depth", "525 to 650 °C": "unlimited growth; a dose converts or removes nearly all of the main solid within reach, so the amounts may depend on that assumed depth"}}, "one_simulated_cycle": {"about": "Cycle 8 of rev-vdW-DF2's simulation at 400 °C, on each nm². Only the largest amounts are given.", "doses": [{"dose": "MoBr4", "gases_given_off_less_taken_up": {"MoBr4(g)": -0.079, "MoBr3(g)": 0.054, "Br2(g)": 0.036}, "left_after_its_purge": {"Si*": 16, "MoBr4*": 2.3}, "change_in_solids": {}}, {"dose": "SiH3Cl", "gases_given_off_less_taken_up": {"H2(g)": 0.031, "SiH3Cl(g)": -0.021, "MoBr4(g)": 0.019, "SiCl2(g)": 0.011}, "left_after_its_purge": {"Si*": 16, "MoBr4*": 2.3}, "change_in_solids": {}}]}, "simulated_window_up_to_400_°C": {"rev-vdW-DF2": "none", "r²SCAN+rVV10": "none", "optB88-vdW": "none", "RPBE": "225 to 400 °C", "agreement": "The functionals disagree on whether there is one.", "rev-vdW-DF2, if every adsorbate crowds every other": "none", "rev-vdW-DF2, if a metal atom can join or leave the film with one halogen, as at a kink": "none"}}